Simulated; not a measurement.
{"film": "amorphous Ga–Zn oxide (Ga:Zn = 1:2)", "defect": "one H in an oxygen vacancy", "method": "Plane-wave PAW DFT in VASP 6.6.1, with the potentials In_d, Ga_d_GW, Zn, O and H, at 450 eV, in a periodic amorphous cell of about 72 metal atoms, made self-consistent at the one k-point (¼, ¼, ¼). Each run begins with a rough one in PBEsol, which in a charged cell gives a BRMIX warning, as it starts from neutral atoms. Every run is a single point at a structure that r²SCAN relaxed in our DFT code, in a cell that a learned potential had quenched. A defect's structure is a minimum from a search about one site. It needn't be the lowest there, nor its charge the stable one. The cell has one defect for about 100 O, and a uniform background cancels any charge. Its O are matched to the perfect film's by the least movement, which also names any vacant site, and a distance from the defect is from the nearest of that site and its H. r²SCAN and LAK are meta-GGAs, and HSE06 is a screened hybrid. A shift is a core electron's binding energy, as XPS sees it, less its element's mean in the perfect cell. An initial-state shift has no hole, and is that of the depth of r²SCAN's 1s level, for the metals too. A shift with the hole comes from the cost in total energy of taking an electron from one atom's O 1s, In 3d, Ga 2p or Zn 2p shell and out of the cell, while the valence electrons relax, without spin, and the atoms and the other core electrons are held. That cost less the 1s level's depth is set against its mean over eight O, or two atoms of that metal, drawn at random from the perfect cell, and the difference is added to the initial-state shift. A defect's cell is aligned with the perfect one on the levels of the half of the atoms that lie furthest from the defect. The atoms described are any hydroxyl's O, the nearest metal to any H on metal and, where electrons are trapped, the nearby metal or pair of metals whose spheres gain most s electrons in r²SCAN. Beside an H, those must also match the metals that hold the electrons in our DFT code. If that leaves no O or no metal, the most changed one is added, which is that within 4 Å whose 1s level the defect moves most, up or down. In, Ga and Zn count as bonded to O within 2.65, 2.35 and 2.5 Å, and to H within 2.45, 2.2 and 2.25, and H to O within 1.3.", "film's_making": "The film is modelled by 7 cubic, periodic and stoichiometric cells of 156 atoms, with no surface and no hydrogen of their own. A learned potential cooled each from a melt, at 30 K/ps from 1,900 to 700 K, at no pressure. Most compositions were cooled more slowly, but those like this one then tend to crystallise. 1 more of this film's cells was dropped for beginning to crystallise. r²SCAN relaxed the cells to zero pressure, though a cube keeps a shear stress of about 1 GPa, and aged them: it put a vacancy (neutral, and +2) or a proton at each O, or a hydride beside each metal atom, relaxed, undid that and relaxed again, and kept any form that was over 0.04 eV lower with no O–O or metal–metal bond. A wider search can still find lower ones. A sputtered or ALD film isn't made so, and its structure may differ.", "known_errors": "An initial-state shift can have the wrong sign beside a defect: in our first 450 or so defects, r²SCAN's hole added 0.4 to 1.0 eV at a hydroxyl, and took 0.3 to 1.0 eV from a metal with trapped electrons, 0.2 ± 0.1 from a hydride's metal and 0.1 ± 0.2 from an O beside a vacancy. Beside a charged defect that was alone, with no free carriers, the shifts would be roughly 0.2 eV higher for each positive charge and lower for each negative one, which can be 100% of them, and that isn't added. The few drawn atoms leave the zero of the shifts with a hole unsure by about 0.04 eV, or 8% of a shift of 0.5 eV. In five defects' cells, a cutoff of 600 eV or four k-points moved r²SCAN's shifts by at most 0.01 eV, or 2% of their mean size. Between gases, such shifts were within about 5% of those of PySCF with all electrons, though each metal had only two or three gases. No larger cell was tried, and no second code has repeated a film.", "lab_check": "Against hydroxyls' measured O 1s shifts in eight crystalline hydroxides and oxyhydroxides, r²SCAN's were 14% (0.16 eV) off on average, mostly too small, which passes our bar of 25%. LAK's and HSE06's were 12% off. In amorphous InGaZnO₄, ZnGa₂O₄ and ZnAl₂O₄, seven separations of O 1s from a metal's line, less the same in that metal's own oxide, were 92% (0.23 eV) off in r²SCAN, which misses that bar, though the sources themselves scatter by 0.1 to 0.3 eV. The shifts of metal–metal bonds in GaSe and InSe had the right sign and were 33% too small, but are too few for a test. No shift at a vacancy or a hydride was checked.", "series": "XPS shifts: single H atoms in oxygen vacancies in amorphous Ga–Zn oxide (Ga:Zn = 1:2)", "cell": {"name": "cell 1, site 117", "atoms_with_no_defect": "Ga24 Zn48 O84", "side_Å": 12.56, "film's_density_g/cm³": 5.14}, "charge": "−1", "hydrogen_is": "H on metal", "metals_about_the_vacant_site_in_the_perfect_film": "Ga2Zn", "atoms_within_4_Å_of_the_defect_or_described_below,_by_their_numbers_in_this_cell,_xyz_in_Å": "the vacant site: -3.33 1.28 -1.22; H 155: 0.00 0.00 0.00; Ga 16: -0.99 -1.20 -0.03; Zn 55: -2.39 1.17 0.23; Ga 14: -4.70 1.70 -0.17; O 89: -1.57 1.28 -1.58; Zn 43: -2.53 -0.15 -2.49; Ga 17: 0.28 1.39 -1.80; Zn 68: -3.62 3.20 -2.63; O 146: 1.09 -0.33 -2.20; O 76: -4.55 3.50 -0.99; O 88: -1.09 1.85 1.50; O 74: 0.09 -2.65 0.31; O 140: -4.33 -0.02 -3.42; O 94: 1.56 -0.80 2.11; O 99: -2.45 -0.76 1.08; Zn 34: -5.47 -0.40 -1.95; O 153: -6.18 1.22 -1.24; Zn 27: 1.93 -2.03 0.70; O 85: 0.90 2.74 -0.67; Ga 9: 0.44 2.75 1.13; O 83: -2.28 -1.67 -1.28; O 109: -2.30 2.97 -3.99; Zn 42: 2.70 0.70 2.14; O 126: -5.61 1.89 1.45; Ga 13: 2.96 -0.58 -1.98; Zn 70: -3.78 4.51 0.47; Zn 35: -3.91 -2.01 0.39; Zn 33: 0.40 -1.07 3.59; Zn 54: -5.08 1.39 -4.55; O 152: 2.04 2.51 1.95; O 118: 3.36 -1.66 -0.52; O 96: -1.40 -0.40 -4.06; Ga 3: 0.23 -1.15 -3.65; O 145: -5.67 -1.70 -0.65; O 121: -4.98 3.27 -4.07; Zn 32: -1.13 1.45 -4.50", "about_this_form": ["A wider search in r²SCAN has since found a lower form at this site and charge.", "Its H is bonded as at charge +1, and metals nearby trap the two further electrons. Except in Ga-rich films with no In, such forms nearly always lie over their site's form at +1 in HSE06, even with the Fermi level at the conduction edge."], "atoms": [{"line": "O 1s of atom 153", "is": "the most changed O within 4 Å", "neighbours_(and_how_many_O_each_metal_has)": "Ga at 1.86 Å (4 O), Ga at 1.89 Å (3 O), Zn at 1.91 Å (3 O)", "from_the_defect_Å": 2.85, "in_the_perfect_film": "Ga at 1.86 Å (4 O), Ga at 1.87 Å (4 O), Zn at 2.00 Å (4 O)", "moved_from_there_Å": 0.42, "initial-state_shift_in_r²SCAN_eV": 0.12, "of_which_the_change_from_the_perfect_film_eV": -0.41, "shift_with_the_hole_eV": {"r²SCAN": 0.03, "LAK": 0.05, "HSE06": 0.05}}, {"line": "Ga 2p of atom 16", "is": "the nearest metal to an H on metal", "neighbours": "O at 1.84, 1.86 and 1.89 Å; H at 1.56 Å; nearest metal Zn at 2.77 Å", "from_the_defect_Å": 1.56, "in_the_perfect_film": "O at 1.81, 1.85, 1.86 and 1.88 Å; nearest metal Zn at 2.65 Å", "moved_from_there_Å": 0.18, "initial-state_shift_in_r²SCAN_eV": -0.2, "of_which_the_change_from_the_perfect_film_eV": -0.1, "shift_with_the_hole_eV": {"r²SCAN": -0.36, "LAK": -0.39, "HSE06": -0.4}}, {"line": "Ga 2p of atom 14", "is": "a metal with a share of the trapped electrons", "neighbours": "O at 1.87, 1.89 and 1.99 Å; nearest metal Zn at 2.40 Å", "from_the_defect_Å": 1.77, "in_the_perfect_film": "O at 1.80, 1.86, 1.87 and 1.91 Å; nearest metal Zn at 2.82 Å", "moved_from_there_Å": 0.45, "s_electrons_gained_in_r²SCAN": 0.14, "initial-state_shift_in_r²SCAN_eV": 0.01, "of_which_the_change_from_the_perfect_film_eV": -0.41, "shift_with_the_hole_eV": {"r²SCAN": -0.41, "LAK": -0.44, "HSE06": -0.44}}, {"line": "Zn 2p of atom 55", "is": "a metal with a share of the trapped electrons", "neighbours": "O at 1.94, 1.99 and 2.11 Å; nearest metal Ga at 2.40 Å", "from_the_defect_Å": 1.74, "in_the_perfect_film": "O at 1.87, 1.97, 2.00 and 2.05 Å; nearest metal Ga at 2.65 Å", "moved_from_there_Å": 0.45, "s_electrons_gained_in_r²SCAN": 0.06, "initial-state_shift_in_r²SCAN_eV": 0.47, "of_which_the_change_from_the_perfect_film_eV": 0.26, "shift_with_the_hole_eV": {"r²SCAN": -0.21, "LAK": -0.25, "HSE06": -0.3}}], "other_atoms_within_4_Å": {"columns": "the atom (and its neighbours), its distance from the defect in Å, its initial-state shift in r²SCAN, and the change in that from the perfect film, in eV", "rows": ["O 89 (GaZn2, was Ga2Zn) 1.80 -0.50 -0.19", "Zn 43 (4 O) 2.08 -0.01 0.05", "Ga 17 (4 O, was 5 O) 2.29 0.04 -0.07", "Zn 68 (3 O, was 4 O) 2.40 1.10 0.41", "O 146 (Ga3) 2.47 0.34 0.25", "O 76 (GaZn3) 2.54 0.61 -0.07", "O 88 (GaZn2) 2.62 -0.34 -0.16", "O 74 (Ga2Zn) 2.67 -0.02 -0.30", "O 140 (GaZn3) 2.74 0.95 0.40", "O 94 (Zn3) 2.75 -0.78 -0.24", "O 99 (GaZn3) 2.78 -0.20 0.12", "Zn 34 (3 O, was 4 O) 2.82 1.01 0.32", "Zn 27 (4 O) 2.89 -0.41 -0.24", "O 85 (Ga3) 2.96 0.17 0.20", "Ga 9 (4 O) 3.00 -0.07 -0.03", "O 83 (GaZn3) 3.10 -0.33 -0.19", "O 109 (Zn4) 3.40 0.17 -0.04", "Zn 42 (4 O) 3.51 -0.33 -0.08", "O 126 (Ga2Zn) 3.56 -0.17 -0.26", "Ga 13 (4 O) 3.61 -0.36 -0.62", "Zn 70 (4 O) 3.67 0.04 -0.11", "Zn 35 (5 O) 3.71 0.56 0.24", "Zn 33 (4 O) 3.77 0.15 -0.08", "Zn 54 (4 O) 3.77 0.22 0.16", "O 152 (GaZn2, was GaZn3) 3.77 -0.39 -0.13", "O 118 (GaZn2) 3.78 -0.34 -0.34", "O 96 (GaZn2) 3.83 -0.28 0.01", "Ga 3 (4 O) 3.83 -0.30 -0.05", "O 145 (Zn4) 3.83 0.30 0.26", "O 121 (Zn4) 3.84 0.03 -0.07", "Zn 32 (4 O) 3.96 -0.10 0.00"]}, "initial-state_shifts_in_r²SCAN_of_the_cell's_83_O": {"mean_change_from_the_perfect_film_of_the_18_within_4_Å_eV": -0.06, "greatest_eV": {"here": 0.95, "at_the_same_sites_in_the_perfect_film": 1.04}, "number_over_+0.8_eV": {"here": 1, "at_the_same_sites_in_the_perfect_film": 3}}, "rough_addition_to_the_shifts_beside_the_defect_if_it_were_alone,_with_no_background_or_free_carriers,_as_a_point_charge_in_the_film's_calculated_static_permittivity_eV": -0.25, "mean_seconds_for_one_hole_on_16_vCPUs,_with_the_last_two_starting_from_r²SCAN's_orbitals": {"the start in PBEsol": 201, "r²SCAN": 256, "LAK": 258, "HSE06": 1892}, "run_times": ["r²SCAN ground state, with core levels and field gradients, in VASP, 2 runs (156 atoms): 458 to 597 s each on 16 vCPUs (AMD EPYC).", "single points with a core hole in r²SCAN, then LAK, then HSE06, in VASP, 4 runs (156 atoms): 2,066 to 3,188 s each on 16 vCPUs (AMD EPYC, Intel Xeon).", "LAK ground state, with core levels and field gradients, in VASP (156 atoms): 560 s on 16 vCPUs (AMD EPYC).", "HSE06 ground state, with core levels and field gradients, in VASP (156 atoms): 2,851 s on 16 vCPUs (AMD EPYC)."]}